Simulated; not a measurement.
{"formula": "Al2AsP", "space_group": "I-42d", "property": "elastic stiffness", "method": {"name": "r²SCAN, from the stresses under strains of about 1% with the atoms relaxed, at 0 K", "program": "dft", "known_error": "In our tests of r²SCAN on semiconductors and insulators without moments, the bulk modulus was typically 6% from the measured one (167 crystals), and the shear modulus 4%, mostly too high (57)."}, "notes": ["The constants are the independent ones, in Voigt's notation, with x along a and y in the plane of a and b.", "The first three moduli are a polycrystal's, as Hill's means of Reuss's and Voigt's bounds, and they give the sound speeds and the Debye temperature. The hydrostatic bulk modulus is a single crystal's, in the limit of zero pressure. The minimum conductivity is Cahill's estimate of what vibrations alone would carry in the same solid fully disordered, at high temperature, and isn't the crystal's.", "An elastically stable crystal can still have unstable vibrations.", "The remaining notes are on the crystal's structure and ground state.", "The gap in r²SCAN is typically 20 to 30% too narrow, by our tests."], "values": {"bulk_modulus_GPa": 83.0, "shear_modulus_GPa": 48.2, "young_modulus_GPa": 121, "poisson_ratio": 0.26, "elastically_stable": true, "elastic_constants_GPa": {"C11": 127, "C12": 61.0, "C13": 61.2, "C33": 127, "C44": 62.4, "C66": 62.3}, "density_g_per_cm3": 3.06, "hydrostatic_bulk_modulus_GPa": 83.0, "bulk_modulus_bounds_GPa": [83.0, 83.0], "shear_modulus_bounds_GPa": [45.9, 50.5], "universal_anisotropy_index": 0.51, "bulk_over_shear_modulus": 1.72, "young_moduli_along_x_y_z_GPa": [87.1, 87.1, 86.8], "linear_compressibilities_along_x_y_z_per_TPa": [4.02, 4.02, 4.01], "longitudinal_sound_speed_km_per_s": 6.94, "transverse_sound_speed_km_per_s": 3.97, "mean_sound_speed_km_per_s": 4.41, "debye_temperature_K": 471, "minimum_lattice_thermal_conductivity_W_per_m_K": 1.1}, "structure": {"cell": {"a": 5.577, "c": 11.147}, "sites": [["Al", "8d", 0.2611, 0.25, 0.125], ["As", "4a", 0, 0, 0], ["P", "4b", 0, 0, 0.5]], "relaxed_in": "r²SCAN", "starting_structure": "a calculated one from the Alexandria database"}, "ground_state": {"method": "r²SCAN", "program": "dft", "energy_above_hull_meV_per_atom": 3, "magnetic_order": "none"}, "run_times": {"this_property": ["r²SCAN relaxation in a fixed cell for the elastic constants, 2 runs (8 atoms, 147 k-points, 4 steps): 20 to 21 s each on 16 vCPUs (AMD EPYC).", "r²SCAN relaxation in a fixed cell for the elastic constants, 2 runs (8 atoms, 147 k-points, 4 steps): 36 s each on 4 vCPUs (Intel Xeon).", "Together these used 16 vCPU-minutes."]}}